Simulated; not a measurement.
{"formula": "Pb3Bi2S6", "space_group": "Cmcm", "property": "the elastic constants, and the bulk, shear and Young's moduli", "method": {"name": "small strains, starting from the crystal as relaxed in BEEF-vdW", "program": "VASP 6.6.1", "run_in": "BEEF-vdW", "as_run": ["VASP strained the relaxed crystal, in BEEF-vdW."], "by_quantity": ["elastic constant C₁₁, elastic constant C₁₂, elastic constant C₁₃, elastic constant C₃₃, elastic constant C₄₄, elastic constant C₆₆: BEEF-vdW; from a calculation that gave no moduli"], "in_general": "The cell is strained slightly along each independent direction, its atoms are relaxed, and the elastic constants are read from the stresses, in the ground state's own method and magnetic order. The moduli are Hill's means for a dense polycrystal at 0 K. They say how a perfect crystal gives at first, and nothing of when it yields or breaks. Our DFT code, VASP or ABINIT gives the forces and stresses, and our own scripts fit the constants to them. Outside our DFT code they also relax the atoms, and they correct VASP's stress for its cutoff.", "caveats": ["The real crystal has Pb and Bi mixed almost equally on two sites. This is an ordered model of it, with Bi on the one that it seems to prefer."]}, "notes": ["VASP strained the relaxed crystal, in BEEF-vdW."], "caution": "Some of these results are doubtful; see the notes after them.", "structure": {"cell": {"a": 4.161, "b": 13.743, "c": 21.04}, "sites": [["Pb", "4c", 0, 0.1829, 0.25], ["Bi", "8f", 0, 0.0858, 0.6335], ["Pb", "8f", 0, 0.3593, 0.5474], ["S", "4a", 0, 0, 0], ["S", "4c", 0, 0.8268, 0.25], ["S", "8f", 0, 0.2747, 0.1028], ["S", "8f", 0, 0.4543, 0.6642]], "relaxed_in": "BEEF-vdW", "starting_structure": "a guess, made by exchanging Pb and Bi on two sites of an entry of the Crystallography Open Database"}, "values": {"bulk_modulus_in_GPa": null, "shear_modulus_in_GPa": null, "Young's_modulus_in_GPa": null}, "notes_on_the_results": {"notes": ["Elastic constants in GPa (atoms relaxed under strains of about 1%, x along a and y in the plane of a and b): C₁₁ = 81.6, C₁₂ = 29.5, C₁₃ = 23.5, C₂₂ = 63.6, C₂₃ = 29.9, C₃₃ = 78.1, C₄₄ = −1.7, C₅₅ = 14.4, C₆₆ = 25.9.", "The crystal is mechanically unstable, and has no moduli: the strain ε₄ lowers its energy. That strain's stiffness is so near zero that a small error could reverse this."], "on_the_method": {"caveats": ["The crystal is mechanically unstable, and has no moduli: the strain ε₄ lowers its energy. That strain's stiffness is so near zero that a small error could reverse this."]}}, "run_times": {"this_calculation": ["The learned potential PET-OMat, finite-difference Hessian to precondition DFT's relaxation, 7 runs (22 atoms): 11 to 14 s each on 4 vCPUs (AMD EPYC), summing to 94 s.", "VASP, BEEF-vdW relaxation in a fixed cell for the elastic constants, 7 runs (22 atoms, 80 k-points): from 9.4 min (2 steps) to 49 min (5 steps) on 32 vCPUs, summing to 3.8 h.", "VASP, BEEF-vdW single point for the elastic constants (22 atoms, 80 k-points): 4.8 min on 32 vCPUs (AMD EPYC).", "Together these used 123 vCPU-hours."]}}